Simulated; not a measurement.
{"material": "amorphous MgO on Ge", "family": "amorphous oxides melted in DFT on cubic channels", "design": {"channel": "Ge", "host": "Mg", "guest": null, "share": 0.5, "nitrogen": 0}, "what": "one periodic stack of amorphous MgO and Ge(001), with two interfaces", "formula": "Mg80Ge88O96", "method": "A stack is periodic, with two abrupt interfaces on Ge(001), and has no native oxide, interlayer, hydrogen or fixed charge. The insulator has just enough extra anions to take the electrons of the faces' cut bonds. The insulator was first melted and quenched between the faces by the learned potential PET-MAD. It was melted again by Langevin dynamics in r²SCAN (420 eV, Γ point, steps of 3 fs, every mass set to 25 u), for 3.6 ps at 4500 K, and cooled over 8.1 ps. The channel was held as the potential had left it, and its outer three planes were freed below 1100 K. Then r²SCAN relaxed it for up to about eight steps at one k-point, with the channel's inner planes held, and lined up the two sides by the potentials at their atoms. The insulator's edges are medians over 6 cells of the glass alone, which PET-MAD quenched and r²SCAN relaxed. They are from PBE0 with 1/ε∞ of exact exchange, in one snapshot of PET-MAD's zero-point and 300 K vibrations. The channel's edges are HSE06's at r²SCAN's lattice, with the valence edge raised as spin–orbit coupling raises r²SCAN's. The code is our DFT code, but for the channel's lattice and spin–orbit shift and the glass's ε∞, which are VASP's.", "check_against_measurements": {"summary": "This method failed its check, on eight pairs whose measured values were already known, all by internal photoemission in one group. The insulator's conduction edge over the channel's valence edge was 0.46 eV off about its mean miss (root mean square), where 0.35 was asked. The same stacks gave about 0.6 without the DFT melt, and one value for every pair would give 0.22. The edge lay 0.4 eV too low on silicon, on average, with ZrO₂'s 0.9 eV too low, and 0.4 eV too high on Ge and GaAs. Barriers for holes weren't scored. The channel's gap, which the barrier for electrons subtracts, is unchecked, as are the density, the permittivity and the bonds.", "properties": {}}, "caveats": ["The channel's faces keep much of the shape that the potential gave them. In trials, about three quarters of silicon's bonds to the insulator outlasted the DFT melt, and a third of Ge's and GaAs's. A silica-rich glass may melt only in part, as half or more of a silica layer's bonds outlasted it too.", "A stack has a gap if r²SCAN gives it over 0.3 eV at its one k-point. The others are averaged in, and the mean is unsound if they are the majority.", "By our own rule, a cell is partly crystallised if its cations' strongest Bragg peak is over half a perfect crystal's. Glassy ones have 0.15 to 0.4 of it, and some lie between.", "The hybrid's gaps of these glasses can miss those of real films by about 2 eV either way. Silica's is 9.9 eV against a measured 8.9 (Afanas'ev and Stesmans, 2000)."], "this_stack": {"electron_barrier_ev": 2.155, "hole_barrier_ev": 2.887, "r2scan_gap_at_one_k_point_ev": 0.042}, "mean_of_all_stacks": {"electron_barrier_ev": 1.591, "hole_barrier_ev": 3.452, "percent_with_a_gap": 75.0}, "partly_crystallised": false, "strongest_bragg_peak_of_the_cations": 0.17, "mean_atom_of_the_channel_faces": {"bonds_to_insulator_anions": 2.062, "bonds_to_insulator_cations": 0.375, "bonds_along_the_face": 0.125, "share_with_under_four_bonds": 0.062}, "largest_force_left_ev_angstrom": 0.055, "without_the_dft_melt": {"electron_barrier_ev": 2.118, "hole_barrier_ev": 2.924}, "share_of_face_bonds_that_outlasted_the_dft_melt": 0.29, "share_of_insulator_bonds_that_outlasted_it": 0.1, "oxygen_oxygen_bonds": 0, "structure_from_learned_potential": {"lattice_angstrom": [[11.361, 0.0, 0.0], [0.0, 11.361, 0.0], [0.0, 0.0, 32.465]], "sites_fractional": [["Ge", 0.0167, 0.0088, 0.4388], ["Ge", 0.2377, 0.2128, 0.4355], ["Ge", 0.0184, 0.5078, 0.4376], ["Ge", 0.2448, 0.7153, 0.4407], ["Ge", 0.5216, 0.0137, 0.4333], ["Ge", 0.7372, 0.2251, 0.4393], ["Ge", 0.509, 0.5041, 0.4347], ["Ge", 0.7261, 0.7198, 0.4329], ["Ge", 0.1309, 0.367, 0.3959], ["Ge", 0.3766, 0.1159, 0.3902], ["Ge", 0.1314, 0.8638, 0.3987], ["Ge", 0.3698, 0.6128, 0.3913], ["Ge", 0.6306, 0.3684, 0.3949], ["Ge", 0.8747, 0.1154, 0.3944], ["Ge", 0.6273, 0.8696, 0.3909], ["Ge", 0.8767, 0.6143, 0.3936], ["Ge", 0.9979, 0.2483, 0.3519], ["Ge", 0.2466, 0.9911, 0.3502], ["Ge", 0.999, 0.7498, 0.3522], ["Ge", 0.2446, 0.4923, 0.3492], ["Ge", 0.4996, 0.2501, 0.3502], ["Ge", 0.75, 0.9979, 0.3492], ["Ge", 0.4949, 0.7471, 0.3499], ["Ge", 0.7498, 0.495, 0.3499], ["Ge", 0.125, 0.125, 0.3062], ["Ge", 0.375, 0.375, 0.3062], ["Ge", 0.125, 0.625, 0.3062], ["Ge", 0.375, 0.875, 0.3062], ["Ge", 0.625, 0.125, 0.3062], ["Ge", 0.875, 0.375, 0.3062], ["Ge", 0.625, 0.625, 0.3062], ["Ge", 0.875, 0.875, 0.3062], ["Ge", 0.0, 0.0, 0.2625], ["Ge", 0.25, 0.25, 0.2625], ["Ge", 0.0, 0.5, 0.2625], ["Ge", 0.25, 0.75, 0.2625], ["Ge", 0.5, 0.0, 0.2625], ["Ge", 0.75, 0.25, 0.2625], ["Ge", 0.5, 0.5, 0.2625], ["Ge", 0.75, 0.75, 0.2625], ["Ge", 0.125, 0.375, 0.2187], ["Ge", 0.375, 0.125, 0.2187], ["Ge", 0.125, 0.875, 0.2187], ["Ge", 0.375, 0.625, 0.2187], ["Ge", 0.625, 0.375, 0.2187], ["Ge", 0.875, 0.125, 0.2187], ["Ge", 0.625, 0.875, 0.2187], ["Ge", 0.875, 0.625, 0.2187], ["Ge", 0.0, 0.25, 0.175], ["Ge", 0.25, 0.0, 0.175], ["Ge", 0.0, 0.75, 0.175], ["Ge", 0.25, 0.5, 0.175], ["Ge", 0.5, 0.25, 0.175], ["Ge", 0.75, 0.0, 0.175], ["Ge", 0.5, 0.75, 0.175], ["Ge", 0.75, 0.5, 0.175], ["Ge", 0.125, 0.125, 0.1312], ["Ge", 0.375, 0.375, 0.1312], ["Ge", 0.125, 0.625, 0.1312], ["Ge", 0.375, 0.875, 0.1312], ["Ge", 0.625, 0.125, 0.1312], ["Ge", 0.875, 0.375, 0.1312], ["Ge", 0.625, 0.625, 0.1312], ["Ge", 0.875, 0.875, 0.1312], ["Ge", 0.9894, 0.0105, 0.084], ["Ge", 0.2487, 0.2539, 0.0865], ["Ge", 0.003, 0.4984, 0.0895], ["Ge", 0.2413, 0.7608, 0.0884], ["Ge", 0.5055, 0.0002, 0.0871], ["Ge", 0.7492, 0.2499, 0.0863], ["Ge", 0.4969, 0.5057, 0.086], ["Ge", 0.7491, 0.7558, 0.0837], ["Ge", 0.1311, 0.3896, 0.0435], ["Ge", 0.3821, 0.1301, 0.0452], ["Ge", 0.1205, 0.886, 0.0413], ["Ge", 0.3689, 0.6412, 0.0461], ["Ge", 0.6253, 0.3777, 0.0428], ["Ge", 0.8579, 0.1284, 0.0355], ["Ge", 0.6435, 0.9058, 0.0376], ["Ge", 0.8845, 0.6213, 0.0451], ["Ge", 0.9861, 0.2832, 0.0011], ["Ge", 0.2633, 0.0057, 0.9999], ["Ge", 0.0204, 0.7317, 0.9993], ["Ge", 0.244, 0.5293, 0.9944], ["Ge", 0.5082, 0.2457, 0.9981], ["Ge", 0.7201, 0.0437, 0.9696], ["Ge", 0.4828, 0.7944, 0.0063], ["Ge", 0.7761, 0.4798, 0.0013], ["O", 0.6814, 0.2008, 0.7669], ["Mg", 0.7527, 0.6967, 0.5427], ["O", 0.3846, 0.3781, 0.6481], ["O", 0.2816, 0.9519, 0.5502], ["Mg", 0.2233, 0.3168, 0.6539], ["O", 0.9755, 0.7732, 0.7241], ["O", 0.3597, 0.5186, 0.8208], ["Mg", 0.3285, 0.5384, 0.6801], ["O", 0.2344, 0.9146, 0.6562], ["O", 0.2498, 0.98, 0.7438], ["Mg", 0.804, 0.7965, 0.7354], ["Mg", 0.4798, 0.9214, 0.9282], ["Mg", 0.4956, 0.2091, 0.9078], ["O", 0.7838, 0.3618, 0.6129], ["Mg", 0.4052, 0.237, 0.5973], ["Mg", 0.9953, 0.9457, 0.7514], ["O", 0.9232, 0.7632, 0.9582], ["Mg", 0.2541, 0.9738, 0.8989], ["Mg", 0.8725, 0.7255, 0.837], ["O", 0.1467, 0.6534, 0.9715], ["O", 0.0757, 0.5092, 0.7353], ["Mg", 0.7389, 0.3245, 0.8332], ["Mg", 0.537, 0.044, 0.6571], ["O", 0.3324, 0.7401, 0.4843], ["O", 0.5474, 0.1926, 0.626], ["O", 0.9675, 0.4765, 0.4863], ["Mg", 0.6607, 0.0483, 0.7365], ["Mg", 0.8482, 0.9681, 0.5913], ["O", 0.211, 0.5118, 0.6356], ["Mg", 0.428, 0.9431, 0.8438], ["O", 0.6889, 0.0919, 0.6814], ["Mg", 0.0543, 0.9937, 0.8419], ["Mg", 0.6822, 0.808, 0.6463], ["Mg", 0.3616, 0.4855, 0.5992], ["Mg", 0.5239, 0.4777, 0.7458], ["Mg", 0.893, 0.4141, 0.542], ["Mg", 0.7291, 0.5527, 0.6914], ["O", 0.2698, 0.1554, 0.627], ["O", 0.5997, 0.9025, 0.8411], ["O", 0.0521, 0.2428, 0.9529], ["O", 0.8403, 0.8744, 0.6437], ["Mg", 0.0456, 0.8693, 0.5513], ["O", 0.3867, 0.7927, 0.8114], ["O", 0.352, 0.476, 0.735], ["O", 0.5139, 0.515, 0.8964], ["Mg", 0.5843, 0.5349, 0.5227], ["Mg", 0.1825, 0.134, 0.7678], ["O", 0.534, 0.6449, 0.7609], ["O", 0.417, 0.2956, 0.9569], ["O", 0.607, 0.1641, 0.9635], ["Mg", 0.4199, 0.0219, 0.7511], ["Mg", 0.8337, 0.0581, 0.8831], ["O", 0.4776, 0.4483, 0.4842], ["Mg", 0.5972, 0.1392, 0.8195], ["O", 0.8182, 0.4074, 0.8818], ["O", 0.2032, 0.2825, 0.8026], ["Mg", 0.2343, 0.4155, 0.8448], ["O", 0.8768, 0.8188, 0.5562], ["O", 0.5509, 0.9098, 0.745], ["Mg", 0.76, 0.9312, 0.8128], ["O", 0.0443, 0.9896, 0.5946], ["Mg", 0.9391, 0.489, 0.8484], ["Mg", 0.1106, 0.5394, 0.9112], ["Mg", 0.3663, 0.6717, 0.8556], ["O", 0.6902, 0.7211, 0.6971], ["Mg", 0.2684, 0.0812, 0.6849], ["Mg", 0.3912, 0.3221, 0.5162], ["Mg", 0.6928, 0.4925, 0.5956], ["O", 0.5266, 0.8728, 0.6412], ["O", 0.4149, 0.0593, 0.8938], ["O", 0.9782, 0.6379, 0.8884], ["O", 0.3801, 0.5732, 0.9657], ["O", 0.7383, 0.6745, 0.8811], ["Mg", 0.6417, 0.1477, 0.5216], ["Mg", 0.5017, 0.7782, 0.4863], ["O", 0.0111, 0.0303, 0.6932], ["O", 0.1064, 0.134, 0.4467], ["Mg", 0.3267, 0.1667, 0.8426], ["O", 0.8155, 0.9741, 0.7525], ["Mg", 0.4911, 0.4205, 0.8448], ["Mg", 0.2254, 0.865, 0.7965], ["Mg", 0.3023, 0.7139, 0.9358], ["O", 0.969, 0.9889, 0.4908], ["Mg", 0.8438, 0.0275, 0.6753], ["Mg", 0.8233, 0.9111, 0.5084], ["O", 0.9861, 0.1516, 0.8763], ["O", 0.3582, 0.8279, 0.8951], ["Mg", 0.0258, 0.2057, 0.6933], ["O", 0.8916, 0.3025, 0.707], ["Mg", 0.9267, 0.4442, 0.7573], ["O", 0.7464, 0.7631, 0.7926], ["O", 0.2187, 0.0786, 0.9533], ["O", 0.3101, 0.2064, 0.4824], ["O", 0.7664, 0.4898, 0.744], ["O", 0.7691, 0.7768, 0.48], ["O", 0.5303, 0.7605, 0.9551], ["Mg", 0.8796, 0.7033, 0.6254], ["O", 0.7529, 0.5215, 0.5381], ["O", 0.4401, 0.0898, 0.8048], ["Mg", 0.9057, 0.1505, 0.517], ["O", 0.8563, 0.8864, 0.8665], ["O", 0.7055, 0.6753, 0.6063], ["Mg", 0.7162, 0.2122, 0.6321], ["O", 0.5782, 0.7119, 0.5318], ["Mg", 0.3721, 0.0611, 0.5165], ["O", 0.031, 0.5074, 0.5679], ["O", 0.9919, 0.2587, 0.5508], ["Mg", 0.0403, 0.2509, 0.8286], ["O", 0.8999, 0.3247, 0.803], ["O", 0.5258, 0.5069, 0.5792], ["O", 0.4716, 0.9508, 0.4796], ["O", 0.2315, 0.0141, 0.8373], ["O", 0.1882, 0.2349, 0.713], ["O", 0.9224, 0.5923, 0.8019], ["Mg", 0.291, 0.7805, 0.5438], ["O", 0.0873, 0.9376, 0.9027], ["Mg", 0.0214, 0.6257, 0.6903], ["Mg", 0.6916, 0.8368, 0.8873], ["O", 0.8502, 0.1131, 0.6223], ["Mg", 0.8533, 0.1556, 0.7826], ["O", 0.655, 0.959, 0.9284], ["Mg", 0.1196, 0.3623, 0.5768], ["O", 0.2941, 0.3585, 0.564], ["O", 0.8882, 0.3908, 0.975], ["Mg", 0.3618, 0.4566, 0.9195], ["Mg", 0.2062, 0.389, 0.7478], ["Mg", 0.913, 0.3921, 0.6513], ["Mg", 0.2189, 0.0098, 0.602], ["Mg", 0.5484, 0.5944, 0.9477], ["Mg", 0.3665, 0.8064, 0.6387], ["O", 0.0481, 0.7268, 0.6391], ["Mg", 0.2471, 0.8224, 0.7116], ["O", 0.2047, 0.4312, 0.9519], ["O", 0.6247, 0.1181, 0.4558], ["O", 0.6422, 0.4709, 0.8201], ["O", 0.0568, 0.2941, 0.6365], ["Mg", 0.5605, 0.7953, 0.7938], ["O", 0.6009, 0.4011, 0.6984], ["O", 0.5767, 0.2684, 0.8583], ["Mg", 0.3528, 0.6272, 0.7708], ["O", 0.4802, 0.1842, 0.5389], ["O", 0.3672, 0.8944, 0.9797], ["O", 0.2134, 0.7246, 0.7587], ["O", 0.7797, 0.251, 0.4907], ["Mg", 0.7178, 0.5919, 0.7871], ["O", 0.358, 0.697, 0.592], ["Mg", 0.8408, 0.6328, 0.9269], ["O", 0.7143, 0.5523, 0.958], ["Mg", 0.1294, 0.6256, 0.6011], ["Mg", 0.0658, 0.5929, 0.5182], ["O", 0.435, 0.1156, 0.7005], ["O", 0.3724, 0.7116, 0.6892], ["O", 0.8531, 0.0797, 0.9424], ["O", 0.328, 0.3088, 0.8822], ["O", 0.2602, 0.5928, 0.8927], ["Mg", 0.9966, 0.1651, 0.6022], ["O", 0.7731, 0.047, 0.539], ["O", 0.1286, 0.6162, 0.4581], ["O", 0.1311, 0.7253, 0.5469], ["Mg", 0.4933, 0.2781, 0.6773], ["Mg", 0.2364, 0.26, 0.9417], ["Mg", 0.5281, 0.7593, 0.7127], ["O", 0.045, 0.8493, 0.805], ["Mg", 0.05, 0.687, 0.7721], ["Mg", 0.0419, 0.8949, 0.6533], ["Mg", 0.6795, 0.5139, 0.879], ["O", 0.7634, 0.0999, 0.8321], ["O", 0.0723, 0.4012, 0.8712], ["O", 0.5927, 0.6379, 0.4501], ["Mg", 0.9836, 0.8113, 0.9041], ["O", 0.8811, 0.5593, 0.662], ["Mg", 0.9448, 0.3095, 0.908], ["Mg", 0.5304, 0.6821, 0.5876], ["O", 0.0218, 0.0996, 0.7877], ["Mg", 0.7301, 0.3233, 0.728], ["Mg", 0.0349, 0.0793, 0.9322]]}, "structure_after_r2scan_melt": {"lattice_angstrom": [[11.361, 0.0, 0.0], [0.0, 11.361, 0.0], [0.0, 0.0, 32.465]], "sites_fractional": [["Ge", 0.0291, 0.024, 0.4355], ["Ge", 0.2361, 0.2442, 0.4412], ["Ge", 0.0173, 0.5194, 0.4409], ["Ge", 0.2393, 0.7373, 0.4485], ["Ge", 0.5163, 0.023, 0.4402], ["Ge", 0.7294, 0.233, 0.4366], ["Ge", 0.5245, 0.5158, 0.432], ["Ge", 0.7389, 0.7344, 0.434], ["Ge", 0.1196, 0.3733, 0.3953], ["Ge", 0.3793, 0.1355, 0.3972], ["Ge", 0.1382, 0.8719, 0.3955], ["Ge", 0.368, 0.6239, 0.3958], ["Ge", 0.6281, 0.3721, 0.3906], ["Ge", 0.8798, 0.1277, 0.3944], ["Ge", 0.6234, 0.8805, 0.3964], ["Ge", 0.8814, 0.6269, 0.392], ["Ge", 0.9977, 0.2537, 0.3501], ["Ge", 0.255, 0.0058, 0.3523], ["Ge", 0.0067, 0.7575, 0.3498], ["Ge", 0.2474, 0.4948, 0.3504], ["Ge", 0.5005, 0.2524, 0.3491], ["Ge", 0.7509, 0.0015, 0.3514], ["Ge", 0.496, 0.7529, 0.3524], ["Ge", 0.7546, 0.5016, 0.3496], ["Ge", 0.125, 0.125, 0.3062], ["Ge", 0.375, 0.375, 0.3062], ["Ge", 0.125, 0.625, 0.3062], ["Ge", 0.375, 0.875, 0.3062], ["Ge", 0.625, 0.125, 0.3062], ["Ge", 0.875, 0.375, 0.3062], ["Ge", 0.625, 0.625, 0.3062], ["Ge", 0.875, 0.875, 0.3062], ["Ge", 0.0, 0.0, 0.2625], ["Ge", 0.25, 0.25, 0.2625], ["Ge", 0.0, 0.5, 0.2625], ["Ge", 0.25, 0.75, 0.2625], ["Ge", 0.5, 0.0, 0.2625], ["Ge", 0.75, 0.25, 0.2625], ["Ge", 0.5, 0.5, 0.2625], ["Ge", 0.75, 0.75, 0.2625], ["Ge", 0.125, 0.375, 0.2187], ["Ge", 0.375, 0.125, 0.2187], ["Ge", 0.125, 0.875, 0.2187], ["Ge", 0.375, 0.625, 0.2187], ["Ge", 0.625, 0.375, 0.2187], ["Ge", 0.875, 0.125, 0.2187], ["Ge", 0.625, 0.875, 0.2187], ["Ge", 0.875, 0.625, 0.2187], ["Ge", 0.0, 0.25, 0.175], ["Ge", 0.25, 0.0, 0.175], ["Ge", 0.0, 0.75, 0.175], ["Ge", 0.25, 0.5, 0.175], ["Ge", 0.5, 0.25, 0.175], ["Ge", 0.75, 0.0, 0.175], ["Ge", 0.5, 0.75, 0.175], ["Ge", 0.75, 0.5, 0.175], ["Ge", 0.125, 0.125, 0.1312], ["Ge", 0.375, 0.375, 0.1312], ["Ge", 0.125, 0.625, 0.1312], ["Ge", 0.375, 0.875, 0.1312], ["Ge", 0.625, 0.125, 0.1312], ["Ge", 0.875, 0.375, 0.1312], ["Ge", 0.625, 0.625, 0.1312], ["Ge", 0.875, 0.875, 0.1312], ["Ge", 0.006, 0.9939, 0.0863], ["Ge", 0.2507, 0.2515, 0.0859], ["Ge", 0.9987, 0.5004, 0.0888], ["Ge", 0.2489, 0.7497, 0.089], ["Ge", 0.51, 0.9937, 0.0872], ["Ge", 0.7452, 0.25, 0.0857], ["Ge", 0.4927, 0.5037, 0.0865], ["Ge", 0.7463, 0.7565, 0.086], ["Ge", 0.1365, 0.3963, 0.0434], ["Ge", 0.3823, 0.1183, 0.049], ["Ge", 0.1266, 0.8684, 0.0395], ["Ge", 0.3599, 0.6255, 0.0423], ["Ge", 0.6193, 0.3789, 0.0441], ["Ge", 0.8862, 0.127, 0.0427], ["Ge", 0.6366, 0.8862, 0.0377], ["Ge", 0.8833, 0.6317, 0.0466], ["Ge", 0.9919, 0.2805, 0.0065], ["Ge", 0.2854, 0.9794, 0.0006], ["Ge", 0.0385, 0.6933, 0.9989], ["Ge", 0.2122, 0.5433, 0.9928], ["Ge", 0.4995, 0.2543, 0.9947], ["Ge", 0.7024, 0.0167, 0.9723], ["Ge", 0.4862, 0.7615, 0.0033], ["Ge", 0.7753, 0.4851, 0.0038], ["O", 0.3904, 0.4537, 0.8085], ["Mg", 0.041, 0.8646, 0.6765], ["O", 0.204, 0.7267, 0.5794], ["O", 0.3946, 0.6599, 0.6426], ["Mg", 0.7452, 0.4834, 0.8151], ["O", 0.7473, 0.6734, 0.7009], ["O", 0.2506, 0.788, 0.7843], ["Mg", 0.4106, 0.2136, 0.6764], ["O", 0.9952, 0.989, 0.5643], ["O", 0.8802, 0.0913, 0.7263], ["Mg", 0.0443, 0.5986, 0.8432], ["Mg", 0.9258, 0.1141, 0.9257], ["Mg", 0.8701, 0.9272, 0.7507], ["O", 0.6153, 0.0523, 0.5764], ["Mg", 0.2275, 0.2661, 0.6242], ["Mg", 0.6556, 0.9921, 0.7988], ["O", 0.9995, 0.9752, 0.8983], ["Mg", 0.2979, 0.6471, 0.8979], ["Mg", 0.4023, 0.822, 0.7559], ["O", 0.5119, 0.7071, 0.9535], ["O", 0.1612, 0.5395, 0.647], ["Mg", 0.7874, 0.2283, 0.8514], ["Mg", 0.5471, 0.0395, 0.6322], ["O", 0.913, 0.5655, 0.6173], ["O", 0.5193, 0.7849, 0.7074], ["O", 0.5001, 0.4811, 0.4856], ["Mg", 0.4128, 0.0832, 0.7585], ["Mg", 0.849, 0.6241, 0.5149], ["O", 0.077, 0.0276, 0.6839], ["Mg", 0.0445, 0.1015, 0.7428], ["O", 0.037, 0.2415, 0.5332], ["Mg", 0.5891, 0.1746, 0.9139], ["Mg", 0.5223, 0.5189, 0.7675], ["Mg", 0.3046, 0.5204, 0.6066], ["Mg", 0.696, 0.2537, 0.7645], ["Mg", 0.1348, 0.6481, 0.524], ["Mg", 0.3201, 0.0537, 0.5918], ["O", 0.2302, 0.83, 0.6815], ["O", 0.043, 0.1324, 0.8033], ["O", 0.2354, 0.0396, 0.9537], ["O", 0.6817, 0.481, 0.6363], ["Mg", 0.65, 0.4029, 0.518], ["O", 0.226, 0.0935, 0.7492], ["O", 0.4883, 0.6808, 0.7826], ["O", 0.751, 0.0999, 0.9269], ["Mg", 0.4088, 0.3723, 0.5235], ["Mg", 0.9944, 0.1614, 0.6676], ["O", 0.0247, 0.6277, 0.7837], ["O", 0.8772, 0.3723, 0.9867], ["O", 0.9412, 0.2246, 0.8775], ["Mg", 0.6151, 0.8602, 0.5775], ["Mg", 0.2621, 0.8074, 0.8452], ["O", 0.5053, 0.7409, 0.5533], ["Mg", 0.4956, 0.8778, 0.9246], ["O", 0.4297, 0.7648, 0.8766], ["O", 0.0491, 0.4366, 0.8594], ["Mg", 0.2105, 0.102, 0.8118], ["O", 0.6193, 0.6377, 0.4507], ["O", 0.9009, 0.8423, 0.6398], ["Mg", 0.7441, 0.8211, 0.6664], ["O", 0.2368, 0.9883, 0.5463], ["Mg", 0.8244, 0.7617, 0.8242], ["Mg", 0.0079, 0.2999, 0.8205], ["Mg", 0.5303, 0.7903, 0.8287], ["O", 0.4188, 0.9965, 0.7045], ["Mg", 0.9524, 0.2197, 0.5859], ["Mg", 0.0845, 0.0781, 0.5218], ["Mg", 0.6209, 0.3728, 0.6777], ["O", 0.9441, 0.4984, 0.7106], ["O", 0.4192, 0.5122, 0.8977], ["O", 0.1781, 0.7861, 0.9008], ["O", 0.6412, 0.296, 0.8737], ["O", 0.8429, 0.0454, 0.9973], ["Mg", 0.5618, 0.1147, 0.5234], ["Mg", 0.178, 0.3369, 0.538], ["O", 0.6723, 0.9817, 0.6679], ["O", 0.1401, 0.1227, 0.4579], ["Mg", 0.44, 0.3035, 0.7858], ["O", 0.6825, 0.8372, 0.8473], ["Mg", 0.054, 0.3323, 0.904], ["Mg", 0.4623, 0.3235, 0.598], ["Mg", 0.3074, 0.6141, 0.7902], ["O", 0.3091, 0.2612, 0.5707], ["Mg", 0.239, 0.6606, 0.6799], ["Mg", 0.5807, 0.6009, 0.5862], ["O", 0.5404, 0.3258, 0.9462], ["O", 0.1453, 0.3692, 0.7889], ["Mg", 0.9468, 0.0277, 0.8376], ["O", 0.7451, 0.2934, 0.708], ["Mg", 0.2278, 0.4281, 0.8436], ["O", 0.4764, 0.9346, 0.7973], ["O", 0.671, 0.8899, 0.9416], ["O", 0.2761, 0.3173, 0.4864], ["O", 0.5934, 0.1175, 0.7558], ["O", 0.7638, 0.3144, 0.4806], ["O", 0.6596, 0.5417, 0.8728], ["Mg", 0.8192, 0.5515, 0.6686], ["O", 0.5531, 0.2776, 0.5435], ["O", 0.5625, 0.2257, 0.6403], ["Mg", 0.502, 0.6671, 0.5008], ["O", 0.9494, 0.8804, 0.8049], ["O", 0.2962, 0.1239, 0.6459], ["Mg", 0.8988, 0.3374, 0.7335], ["O", 0.8136, 0.3137, 0.5654], ["Mg", 0.2448, 0.0146, 0.6925], ["O", 0.0566, 0.2809, 0.7131], ["O", 0.9696, 0.9899, 0.483], ["Mg", 0.1757, 0.9595, 0.9043], ["O", 0.2567, 0.5591, 0.7314], ["O", 0.17, 0.5, 0.557], ["O", 0.4577, 0.0053, 0.4908], ["O", 0.7176, 0.5458, 0.5446], ["O", 0.353, 0.3685, 0.6469], ["O", 0.6043, 0.3874, 0.7925], ["Mg", 0.077, 0.5992, 0.5988], ["O", 0.3489, 0.2749, 0.98], ["Mg", 0.5647, 0.6419, 0.6728], ["Mg", 0.4171, 0.036, 0.8457], ["O", 0.7632, 0.6339, 0.7862], ["Mg", 0.1172, 0.8635, 0.5619], ["O", 0.5742, 0.1152, 0.9784], ["Mg", 0.9046, 0.3349, 0.5132], ["O", 0.4489, 0.483, 0.5725], ["O", 0.7403, 0.534, 0.9533], ["Mg", 0.5365, 0.635, 0.9009], ["Mg", 0.5228, 0.431, 0.8502], ["Mg", 0.7934, 0.4651, 0.5916], ["Mg", 0.8661, 0.9723, 0.6024], ["Mg", 0.7005, 0.9699, 0.8841], ["Mg", 0.3257, 0.8975, 0.5062], ["O", 0.1749, 0.804, 0.4945], ["Mg", 0.054, 0.4202, 0.6678], ["O", 0.2237, 0.6091, 0.8449], ["O", 0.6247, 0.132, 0.4606], ["O", 0.2551, 0.9838, 0.8533], ["O", 0.8463, 0.1386, 0.6284], ["Mg", 0.3612, 0.4483, 0.6997], ["O", 0.8409, 0.3303, 0.7955], ["O", 0.232, 0.3221, 0.903], ["Mg", 0.8902, 0.6484, 0.7418], ["O", 0.78, 0.8639, 0.5639], ["O", 0.3951, 0.8816, 0.9801], ["O", 0.0592, 0.2842, 0.628], ["O", 0.812, 0.7616, 0.4798], ["Mg", 0.4039, 0.8427, 0.6673], ["O", 0.3848, 0.7608, 0.4717], ["Mg", 0.8263, 0.641, 0.9176], ["O", 0.9548, 0.716, 0.9535], ["Mg", 0.6958, 0.2044, 0.593], ["Mg", 0.8944, 0.8723, 0.5204], ["O", 0.5258, 0.4961, 0.7076], ["O", 0.3757, 0.2879, 0.7286], ["O", 0.526, 0.0271, 0.8904], ["O", 0.3719, 0.1698, 0.8118], ["O", 0.7712, 0.0645, 0.8364], ["Mg", 0.8446, 0.7311, 0.5972], ["O", 0.4362, 0.9163, 0.6124], ["O", 0.9431, 0.4921, 0.4878], ["O", 0.9723, 0.711, 0.5469], ["Mg", 0.6494, 0.7255, 0.7492], ["Mg", 0.3701, 0.3866, 0.9319], ["Mg", 0.5845, 0.9584, 0.7191], ["O", 0.9164, 0.6893, 0.8714], ["Mg", 0.2092, 0.2695, 0.7463], ["Mg", 0.7578, 0.1258, 0.6864], ["Mg", 0.0769, 0.7913, 0.7738], ["O", 0.9716, 0.8036, 0.7267], ["O", 0.0447, 0.2271, 0.9574], ["O", 0.1409, 0.6052, 0.4609], ["Mg", 0.2214, 0.2077, 0.9491], ["O", 0.6612, 0.7298, 0.6214], ["Mg", 0.6665, 0.4132, 0.9171], ["Mg", 0.3693, 0.7618, 0.5919], ["O", 0.7074, 0.8862, 0.7546], ["Mg", 0.098, 0.5033, 0.7531], ["Mg", 0.0082, 0.801, 0.9038]]}, "structure_after_r2scan": {"lattice_angstrom": [[11.361, 0.0, 0.0], [0.0, 11.361, 0.0], [0.0, 0.0, 32.465]], "sites_fractional": [["Ge", 0.0221, 0.025, 0.4361], ["Ge", 0.2347, 0.2399, 0.4406], ["Ge", 0.0195, 0.5197, 0.4411], ["Ge", 0.2285, 0.7411, 0.4505], ["Ge", 0.5176, 0.0224, 0.439], ["Ge", 0.7232, 0.2378, 0.4361], ["Ge", 0.5257, 0.5259, 0.4345], ["Ge", 0.7461, 0.7322, 0.4365], ["Ge", 0.1232, 0.3753, 0.3964], ["Ge", 0.3756, 0.1303, 0.3961], ["Ge", 0.1309, 0.8739, 0.3961], ["Ge", 0.368, 0.6316, 0.396], ["Ge", 0.6225, 0.3766, 0.3909], ["Ge", 0.8746, 0.1308, 0.3944], ["Ge", 0.6279, 0.8766, 0.3972], ["Ge", 0.8833, 0.6252, 0.3932], ["Ge", 0.9992, 0.2542, 0.3507], ["Ge", 0.2531, 0.0005, 0.3516], ["Ge", 0.0042, 0.7536, 0.3504], ["Ge", 0.2515, 0.5, 0.3515], ["Ge", 0.4968, 0.2507, 0.3496], ["Ge", 0.751, 0.0001, 0.3514], ["Ge", 0.4987, 0.7516, 0.3521], ["Ge", 0.7552, 0.5004, 0.35], ["Ge", 0.125, 0.125, 0.3062], ["Ge", 0.375, 0.375, 0.3062], ["Ge", 0.125, 0.625, 0.3062], ["Ge", 0.375, 0.875, 0.3062], ["Ge", 0.625, 0.125, 0.3062], ["Ge", 0.875, 0.375, 0.3062], ["Ge", 0.625, 0.625, 0.3062], ["Ge", 0.875, 0.875, 0.3062], ["Ge", 0.0, 0.0, 0.2625], ["Ge", 0.25, 0.25, 0.2625], ["Ge", 0.0, 0.5, 0.2625], ["Ge", 0.25, 0.75, 0.2625], ["Ge", 0.5, 0.0, 0.2625], ["Ge", 0.75, 0.25, 0.2625], ["Ge", 0.5, 0.5, 0.2625], ["Ge", 0.75, 0.75, 0.2625], ["Ge", 0.125, 0.375, 0.2187], ["Ge", 0.375, 0.125, 0.2187], ["Ge", 0.125, 0.875, 0.2187], ["Ge", 0.375, 0.625, 0.2187], ["Ge", 0.625, 0.375, 0.2187], ["Ge", 0.875, 0.125, 0.2187], ["Ge", 0.625, 0.875, 0.2187], ["Ge", 0.875, 0.625, 0.2187], ["Ge", 0.0, 0.25, 0.175], ["Ge", 0.25, 0.0, 0.175], ["Ge", 0.0, 0.75, 0.175], ["Ge", 0.25, 0.5, 0.175], ["Ge", 0.5, 0.25, 0.175], ["Ge", 0.75, 0.0, 0.175], ["Ge", 0.5, 0.75, 0.175], ["Ge", 0.75, 0.5, 0.175], ["Ge", 0.125, 0.125, 0.1312], ["Ge", 0.375, 0.375, 0.1312], ["Ge", 0.125, 0.625, 0.1312], ["Ge", 0.375, 0.875, 0.1312], ["Ge", 0.625, 0.125, 0.1312], ["Ge", 0.875, 0.375, 0.1312], ["Ge", 0.625, 0.625, 0.1312], ["Ge", 0.875, 0.875, 0.1312], ["Ge", 0.0048, 0.9931, 0.0853], ["Ge", 0.2498, 0.2522, 0.0869], ["Ge", 0.0017, 0.4976, 0.0895], ["Ge", 0.2478, 0.7524, 0.0873], ["Ge", 0.5061, 0.9937, 0.0881], ["Ge", 0.7464, 0.2476, 0.0862], ["Ge", 0.4955, 0.503, 0.0859], ["Ge", 0.7467, 0.7554, 0.0859], ["Ge", 0.1414, 0.3969, 0.0431], ["Ge", 0.38, 0.1229, 0.0475], ["Ge", 0.1231, 0.864, 0.0378], ["Ge", 0.3628, 0.626, 0.0416], ["Ge", 0.6194, 0.3732, 0.0428], ["Ge", 0.8854, 0.128, 0.0428], ["Ge", 0.6385, 0.8919, 0.0389], ["Ge", 0.8803, 0.6251, 0.0473], ["Ge", 0.9953, 0.2817, 0.0068], ["Ge", 0.2799, 0.9803, 0.0016], ["Ge", 0.0321, 0.6909, 0.9988], ["Ge", 0.2118, 0.5463, 0.9923], ["Ge", 0.4899, 0.2529, 0.9962], ["Ge", 0.6965, 0.0275, 0.9715], ["Ge", 0.4881, 0.7666, 0.0039], ["Ge", 0.777, 0.4804, 0.0048], ["O", 0.3904, 0.4548, 0.8067], ["Mg", 0.0343, 0.8697, 0.6817], ["O", 0.2439, 0.7283, 0.5706], ["O", 0.3946, 0.6878, 0.644], ["Mg", 0.7487, 0.4859, 0.8124], ["O", 0.7292, 0.6831, 0.7021], ["O", 0.2429, 0.7854, 0.787], ["Mg", 0.3989, 0.1999, 0.6777], ["O", 0.015, 0.9704, 0.5628], ["O", 0.8526, 0.1065, 0.7405], ["Mg", 0.041, 0.596, 0.8431], ["Mg", 0.9187, 0.1164, 0.9281], ["Mg", 0.8626, 0.9372, 0.7572], ["O", 0.6209, 0.054, 0.5738], ["Mg", 0.2269, 0.3108, 0.6225], ["Mg", 0.6413, 0.9962, 0.8019], ["O", 0.9899, 0.9762, 0.9008], ["Mg", 0.2924, 0.6489, 0.8969], ["Mg", 0.3933, 0.8185, 0.7594], ["O", 0.5183, 0.7147, 0.9546], ["O", 0.1518, 0.5759, 0.6431], ["Mg", 0.776, 0.2357, 0.8549], ["Mg", 0.5567, 0.0486, 0.6312], ["O", 0.9045, 0.5581, 0.6213], ["O", 0.5067, 0.8086, 0.7112], ["O", 0.499, 0.4752, 0.486], ["Mg", 0.4014, 0.0866, 0.761], ["Mg", 0.8586, 0.6177, 0.5156], ["O", 0.0539, 0.0353, 0.6921], ["Mg", 0.0278, 0.1202, 0.7457], ["O", 0.0351, 0.239, 0.535], ["Mg", 0.5798, 0.1822, 0.9144], ["Mg", 0.5209, 0.5239, 0.7677], ["Mg", 0.3004, 0.5598, 0.6044], ["Mg", 0.7221, 0.2247, 0.7632], ["Mg", 0.149, 0.648, 0.5243], ["Mg", 0.309, 0.0838, 0.593], ["O", 0.2226, 0.8486, 0.6846], ["O", 0.0389, 0.1413, 0.8064], ["O", 0.2309, 0.0409, 0.9544], ["O", 0.6635, 0.4812, 0.6329], ["Mg", 0.6505, 0.4121, 0.5169], ["O", 0.2208, 0.1, 0.7512], ["O", 0.4864, 0.6858, 0.7846], ["O", 0.7422, 0.1121, 0.9253], ["Mg", 0.4072, 0.363, 0.5234], ["Mg", 0.0497, 0.182, 0.6632], ["O", 0.0185, 0.6282, 0.7843], ["O", 0.8829, 0.375, 0.9865], ["O", 0.9328, 0.2218, 0.8788], ["Mg", 0.6348, 0.8668, 0.5739], ["Mg", 0.2591, 0.8219, 0.8461], ["O", 0.5135, 0.7541, 0.5547], ["Mg", 0.4887, 0.8846, 0.925], ["O", 0.4221, 0.7692, 0.8783], ["O", 0.036, 0.4372, 0.8614], ["Mg", 0.2023, 0.1065, 0.8126], ["O", 0.6382, 0.625, 0.4525], ["O", 0.9072, 0.8408, 0.6418], ["Mg", 0.7496, 0.8311, 0.6692], ["O", 0.2495, 0.9996, 0.5454], ["Mg", 0.8168, 0.7665, 0.8276], ["Mg", 0.0004, 0.3077, 0.8212], ["Mg", 0.5206, 0.7962, 0.8302], ["O", 0.4166, 0.0342, 0.7005], ["Mg", 0.9519, 0.2397, 0.5892], ["Mg", 0.0893, 0.0748, 0.5218], ["Mg", 0.6133, 0.3749, 0.6783], ["O", 0.9333, 0.5083, 0.7102], ["O", 0.4236, 0.5154, 0.8974], ["O", 0.1744, 0.7892, 0.8998], ["O", 0.6307, 0.3071, 0.8752], ["O", 0.8403, 0.064, 0.9937], ["Mg", 0.5592, 0.1149, 0.5217], ["Mg", 0.1737, 0.339, 0.537], ["O", 0.68, 0.9969, 0.6693], ["O", 0.1369, 0.1229, 0.4579], ["Mg", 0.4602, 0.2995, 0.7833], ["O", 0.6725, 0.8487, 0.8462], ["Mg", 0.0484, 0.3287, 0.9045], ["Mg", 0.4618, 0.3549, 0.6008], ["Mg", 0.3017, 0.6099, 0.792], ["O", 0.3131, 0.2717, 0.5708], ["Mg", 0.2406, 0.6758, 0.6806], ["Mg", 0.5945, 0.6111, 0.588], ["O", 0.5319, 0.3278, 0.9484], ["O", 0.143, 0.3781, 0.7895], ["Mg", 0.9397, 0.0395, 0.8418], ["O", 0.7478, 0.297, 0.7043], ["Mg", 0.2268, 0.4221, 0.8432], ["O", 0.4603, 0.9404, 0.7985], ["O", 0.6652, 0.902, 0.9419], ["O", 0.2762, 0.3114, 0.4863], ["O", 0.5769, 0.1298, 0.7619], ["O", 0.7586, 0.3182, 0.4802], ["O", 0.6674, 0.5516, 0.8755], ["Mg", 0.7958, 0.5585, 0.67], ["O", 0.5563, 0.2836, 0.5441], ["O", 0.5444, 0.2316, 0.6379], ["Mg", 0.4552, 0.6305, 0.5184], ["O", 0.9414, 0.8873, 0.8095], ["O", 0.248, 0.1526, 0.6477], ["Mg", 0.8959, 0.3482, 0.7323], ["O", 0.8099, 0.313, 0.5661], ["Mg", 0.2251, 0.0251, 0.6961], ["O", 0.0532, 0.2829, 0.7148], ["O", 0.9599, 0.9986, 0.4835], ["Mg", 0.1646, 0.9634, 0.9059], ["O", 0.2517, 0.5653, 0.7297], ["O", 0.1693, 0.5002, 0.5571], ["O", 0.464, 0.9955, 0.4892], ["O", 0.7237, 0.549, 0.5461], ["O", 0.3502, 0.4104, 0.6429], ["O", 0.6082, 0.3969, 0.7934], ["Mg", 0.0583, 0.5903, 0.5936], ["O", 0.338, 0.2862, 0.9819], ["Mg", 0.5524, 0.6628, 0.6756], ["Mg", 0.4089, 0.0482, 0.8469], ["O", 0.7572, 0.6432, 0.7872], ["Mg", 0.1442, 0.8646, 0.5599], ["O", 0.563, 0.116, 0.9772], ["Mg", 0.9022, 0.3266, 0.5121], ["O", 0.448, 0.5091, 0.5664], ["O", 0.7359, 0.5286, 0.9554], ["Mg", 0.5369, 0.6433, 0.902], ["Mg", 0.5232, 0.4379, 0.8494], ["Mg", 0.7892, 0.4624, 0.5927], ["Mg", 0.8905, 0.9744, 0.6034], ["Mg", 0.6933, 0.9796, 0.8846], ["Mg", 0.3374, 0.8899, 0.5093], ["O", 0.1652, 0.8197, 0.4945], ["Mg", 0.0303, 0.4637, 0.6615], ["O", 0.2185, 0.6014, 0.8457], ["O", 0.6212, 0.1329, 0.4598], ["O", 0.2476, 0.9937, 0.8551], ["O", 0.8858, 0.1344, 0.6302], ["Mg", 0.3631, 0.457, 0.7007], ["O", 0.8429, 0.338, 0.7943], ["O", 0.2288, 0.3194, 0.902], ["Mg", 0.8832, 0.6555, 0.7441], ["O", 0.7984, 0.8672, 0.5643], ["O", 0.3925, 0.8844, 0.9812], ["O", 0.0577, 0.3236, 0.6261], ["O", 0.8281, 0.7564, 0.4812], ["Mg", 0.3941, 0.8723, 0.671], ["O", 0.3647, 0.7312, 0.4796], ["Mg", 0.8205, 0.6241, 0.9147], ["O", 0.9501, 0.708, 0.953], ["Mg", 0.6751, 0.2169, 0.5871], ["Mg", 0.913, 0.8706, 0.5211], ["O", 0.5263, 0.509, 0.7076], ["O", 0.3744, 0.2975, 0.7268], ["O", 0.5187, 0.0333, 0.8907], ["O", 0.3648, 0.1811, 0.8121], ["O", 0.7594, 0.0762, 0.8361], ["Mg", 0.8498, 0.7333, 0.5988], ["O", 0.4182, 0.9508, 0.6162], ["O", 0.9483, 0.4834, 0.4882], ["O", 0.985, 0.6953, 0.5504], ["Mg", 0.6436, 0.7384, 0.7522], ["Mg", 0.3655, 0.3923, 0.9323], ["Mg", 0.5847, 0.9814, 0.7203], ["O", 0.9122, 0.6889, 0.8703], ["Mg", 0.2099, 0.2766, 0.7476], ["Mg", 0.7941, 0.1287, 0.6834], ["Mg", 0.0663, 0.7936, 0.778], ["O", 0.9578, 0.8105, 0.73], ["O", 0.0443, 0.2267, 0.9575], ["O", 0.1399, 0.6077, 0.4621], ["Mg", 0.2185, 0.2091, 0.9492], ["O", 0.6683, 0.7394, 0.6222], ["Mg", 0.6503, 0.4232, 0.9189], ["Mg", 0.3889, 0.7896, 0.5943], ["O", 0.6981, 0.8988, 0.7564], ["Mg", 0.0961, 0.5087, 0.7528], ["Mg", 0.001, 0.7998, 0.9043]]}, "definitions": "The barrier for holes is the channel's valence edge less the insulator's, and that for electrons is the insulator's conduction edge less the channel's. By our own rule, the glass's valence edge passes over one filled level for every 20 anions, which in oxides usually puts it 0.2 to 0.7 eV under the highest, and with nitrogen can put it further. Its conduction edge passes over up to as many empty levels that are spread over fewer than ten atoms.", "run_times": ["r²SCAN and HSE06 on the channel's crystal in our DFT code (8 atoms): 44 s on 16 vCPUs (Intel Xeon).", "melt, quench and vibrations of the glass with PET-MAD, 6 runs (132 atoms): 2,167 to 2,276 s each on 4 vCPUs (AMD EPYC).", "r²SCAN relaxation of the glass in our DFT code, 6 runs (132 atoms): 111 to 925 s each on 16 vCPUs (AMD EPYC, Intel Xeon).", "levels of the glass in our DFT code, once with HSE06 and twice with dielectric-dependent PBE0, 6 runs (132 atoms): 323 to 548 s each on 16 vCPUs (AMD EPYC).", "melt and quench of the insulator on the channel with PET-MAD, 4 runs (264 atoms): 1,335 to 1,858 s each on 16 vCPUs (AMD EPYC).", "r²SCAN dynamics of the stack in our DFT code, 156 runs (264 atoms): 769 to 4,934 s each on 16 vCPUs (AMD EPYC, Intel Xeon).", "r²SCAN relaxation of the stack in our DFT code, 8 runs (264 atoms): 199 to 454 s each on 16 vCPUs (AMD EPYC)."]}